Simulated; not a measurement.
{"formula": "Ba3In2O6", "space_group": "I4/mmm", "property": "point defect", "of": {"defect": "La on Ba's site", "site": ["Ba", "2a", 0, 0, 0]}, "method": {"name": "HSE06 supercell at one k-point, with the atoms held where r²SCAN left them after a search in PBEsol, and corrected for its size", "program": "VASP 6.6.1, with our DFT code for the band gap and the permittivities, and pydefect 0.10.1 for the correction", "known_error": "Twenty donors' levels were 0.13 eV from measured ones on average, but the eight deeper than 0.1 eV were 0.3 off and the worst 1.2."}, "notes": ["Charges from +1 to −1 were calculated, in a supercell of 99 atoms whose images lie 12.6 Å apart. There, at one mean-value k-point, away from Γ, VASP relaxed nine defect structures with PBEsol, and then, with r²SCAN, the best at each charge that the defect held. A relaxation stops, often at its first step in the second functional, once it is predicted to gain under 4 meV more in the first or 8 meV in the second, and that gain is counted. One that runs out of steps may have up to 50 meV left. The size correction (after Kumagai and Oba) uses a static permittivity of 17 to 25 by axis. Of two sites it is on the one that is lowest at a charge of +1, by 0.73 eV in PBEsol. Its other charges were started only there, and on another site its levels may differ.", "Only the nearest neighbours are listed, so longer bonds may be left out.", "A shallow level's depth isn't the hybrid's own, since the model takes its mass and permittivity from the study in r²SCAN.", "The remaining notes are on the crystal's structure and ground state.", "The gap of an oxide of Zn, Cd, In or tetravalent Sn in r²SCAN is often half the real one."], "caution": "Some of these results are doubtful; see the notes after them.", "structure": {"cell": {"a": 4.203, "c": 21.653}, "sites": [["Ba", "2a", 0, 0, 0], ["Ba", "4e", 0, 0, 0.1831], ["In", "4e", 0, 0, 0.3977], ["O", "4e", 0, 0, 0.3016], ["O", "8g", 0, 0.5, 0.084]], "relaxed_in": "r²SCAN", "starting_structure": "a measured one from the Crystallography Open Database"}, "values": {"host_band_gap_eV": 2.1, "stable_charges": [1, 0], "transition_levels": [{"charges": "+1/0", "above_valence_band_eV": 2.09, "below_conduction_band_eV": 0.01, "kind": "shallow donor"}]}, "ground_state": {"method": "r²SCAN", "program": "our DFT code", "energy_above_hull_meV_per_atom": 0, "magnetic_order": "none"}, "notes_on_the_results": {"notes": ["VASP then ran HSE06 on two of the defect's structures and on the perfect cell, with the atoms held. Those are the states that were stable in r²SCAN or might become so, and the hybrid hasn't tested any other charge. The valence-band top is the perfect cell's highest level, moved by r²SCAN's step from its k-point to the true top, and the gap of 2.1 eV is HSE06's by our DFT code.", "As the Fermi level rises through the gap, the defect's charge goes from +1 to 0. (+1/0) is shallow: no deeper state of its electron was found, and a hydrogen-like model with a calculated band mass of 0.37 free-electron masses binds it by roughly 0.01 eV. No negative state was found to be stable in the gap.", "Counting from the valence-band top, the study from r²SCAN's energies, in the same gap, has (+1/0) shallow, about 0.01 eV from the conduction-band bottom by a hydrogen-like model.", "At a charge of +1, it has 8 O at 2.57 Å, where Ba had 8 O at 2.78 Å.", "In HSE06 some of the charge is in a band at a charge of 0, so that state is left out.", "Where La has a partly filled d or f shell, its levels are less sure, since its structures and spins are r²SCAN's, and a hybrid too can misplace such a shell. At a charge of −1 the extra electrons spread widely from each of the search's usual starting structures that settled in PBEsol, whose conduction band lies too low. So four distorted starting structures were relaxed again at a k-point where that band lies 0.74 eV higher. None gave a settled structure with those electrons localised in the gap. A DX centre isn't ruled out.", "These further numbers aren't settled. A state at a charge of 0 isn't counted, since some of the charge is in a band. If it is counted, then by HSE06's own states, at +1 and 0, (+1/0) lies 0.28 eV inside the conduction band. The energy of so spread an electron depends on the cell. At its one k-point, the perfect crystal's lowest empty level lies 0.40 eV above the conduction-band bottom, and the electron gains up to 0.08 eV by exchange with itself."]}, "run_times": {"this_property": ["Our DFT code, r²SCAN single point (11 atoms, 64 k-points): 6 s on 4 vCPUs (AMD EPYC).", "Our DFT code, HSE06 single point with band energies (11 atoms, 147 k-points, bands at 2 k-points): 84 s on 16 vCPUs (AMD EPYC).", "Our DFT code, r²SCAN single point with band energies (11 atoms, 147 k-points, bands at 4 k-points): 22 s on 4 vCPUs (Intel Xeon).", "Our DFT code, r²SCAN DFPT Γ-point phonons, permittivity and Born charges with their ground state (11 atoms, 100 k-points, further k-points of its own for the field's response): 35 s on 16 vCPUs (AMD EPYC).", "pydefect, finite-size charge corrections, 9 runs: 2 to 3 s each on 4 vCPUs, summing to 21 s.", "Its runs, timed or not, include those on the perfect crystal, and the semilocal search for the defect's structures."]}}